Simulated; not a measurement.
{"material": "amorphous ZrO₂", "defect": "interstitial Mg", "method": "These results are calculated by density functional theory, in the hybrid HSE06 unless a key names another functional. The film is modelled by 6 periodic cells, with no surface, which were chosen from 12 for a low energy and a wide gap. First the learned potential PET-MAD-S 1.6 quenched them from the melt at about 70 K/ps, with springs to keep hot anions from pairing. r²SCAN then aged each by keeping whichever of over 100 local disturbances lowered it, and r²SCAN+rVV10 relaxed it to zero stress. Plain r²SCAN then relaxed its atoms once more. Each site is a random hollow of a cell. The film only relaxes about the defect, and isn't melted or annealed with it, so an impurity that was there during growth may be bonded otherwise. The search can move the defect by a bond or more, and to another place at each charge. Our plane-wave PAW DFT code relaxed each charge at fixed volume and spin, first in r²SCAN (500 eV) from distorted starts and from the neighbouring charges' structures, and then in HSE06 (450 eV) from the best of those, at Γ. Spin–orbit coupling and zero-point motion are left out. Charged cells have Kumagai and Oba's correction, and vertical levels that of Gake et al., both in our own code, with the film's dielectric constants from perturbation theory in r²SCAN, at Γ in one to three of its cells.", "known_error": "In our tests, mostly on vacancies, H and main-group guests in oxides and nitrides, a site's thermodynamic level in HSE06 moved by 0.05 eV in VASP at the same structures (root mean square), by 0.2 in a cell four times as large, and by 0.2 with 60% more starts, which moved a mean of six sites by 0.1. Most hardly moved, and a few by 1 eV or more. Those starts moved HSE06's vertical levels by 0.4 eV, and formation energies in both HSE06 and r²SCAN by 0.2, apart from two sites in Si₃N₄. Where we compared them, HSE06's gaps of such cells lay from about 1.5 eV under measured ones (SiO₂ and AlN) to about 1 over (Nb₂O₅), so whether a level near an edge is in a real film's gap isn't settled.", "check_against_measurements": "In HSE06, eleven vertical levels in amorphous oxides were 0.9 eV from measured absorption, photoemission and detrapping energies (root mean square), which misses our bar of 0.6, though an absorption also has the attraction that these leave out. The error in a change was 1.2 eV, against 2.1 for predicting none. HSE06's thermodynamic levels in two silicate glasses failed against redox potentials in melts: under 80% of pairs were in order, and changes were worse than predicting none. A melt compensates each charge and these cells don't, and the errors follow the defect's charge, by about 1 eV for each unit.", "definitions": "A level is the Fermi level at which two relaxed charges are equal in energy, whatever barrier lies between them. A vertical level keeps the atoms of its first charge, and has no attraction between electron and hole. Each method's edges are its own highest filled and lowest empty levels of the same cell with nothing added. They can be tail states, and they and the film's own traps can lie on the miscoordinated atoms that a fast quench leaves. U is the level at which a charge gains an electron less that at which it loses one. It is given only at sites where every carrier is on or beside the defect, and the spin on the Mg changes in both steps with no bond between anions made or broken, so its mean needn't be the difference of the mean levels. A carrier counts as spread if under about half of it lies in a sphere of 15 atoms' volume. So small a cell can't hold a shallow, hydrogen-like state. A state with no unpaired electron is spin-restricted. Each method has its own state of each charge, which is the lowest that it found, except that one with a spread carrier has to be 0.7 eV lower to count, and one with a carrier trapped elsewhere 0.5 eV. Charges that weren't tried can be lower, as the film itself can trap further carriers. A bond is any contact within 0.45 Å of the covalent radii's sum that no third atom bridges at over 80°. Formation energies have the Fermi level at the method's own valence edge, and exchange atoms with hcp Mg. They leave out what the glass itself gained, where undoing the defect shows a gain. If the Mg held all the change, its formal valence would be the charge. An atom's spin or share is that in its Voronoi cell.", "charges_tried": ["+2", "+1", "0"], "site": "5 of 6", "place_angstrom": [2.12, 4.4, 9.79], "the_host_cells_atoms_by_number_of_bonds_in_r2scan": {"O": {"2": 2, "3": 42, "4": 27, "5": 1}, "Zr": {"5": 1, "6": 13, "7": 16, "8": 6}}, "structure_before_relaxing_made_from_the_r2scan_host": {"lattice_angstrom": [[11.204, 0.225, 0.148], [0.222, 10.818, -0.21], [0.147, -0.21, 11.094]], "positions_angstrom": {"O1": [10.89, 10.2, 6.5], "O2": [0.36, 4.47, 8.98], "O3": [2.7, 1.7, 4.26], "O4": [1.97, 10.28, 7.81], "O5": [10.08, 2.82, 10.54], "O6": [5.48, 2.83, 4.78], "O7": [5.04, 0.45, 3.21], "O8": [6.17, 8.89, 4.09], "O9": [1.92, 9.09, 10.5], "O10": [4.14, 3.15, 9.76], "O11": [0.84, 1.11, 2.37], "O12": [7.77, 1.85, 2.73], "O13": [2.63, 1.55, 0.39], "O14": [1.19, 3.8, 0.32], "O15": [4.67, 7.08, 9.78], "O16": [3.24, 2.9, 6.46], "O17": [1.28, 7.68, 4.29], "O18": [2.52, 5.21, 7.84], "O19": [7.47, 0.06, 6.06], "O20": [2.7, 5.44, 1.47], "O21": [10.28, 1.81, 4.56], "O22": [6.87, 7.38, 0.7], "O23": [0.3, 4.13, 6.04], "O24": [10.19, 2.56, 7.76], "O25": [10.8, 9.93, 1.43], "O26": [4.38, 7.54, 1.71], "O27": [7.12, 6.85, 3.22], "O28": [11.03, 7.25, 10.78], "O29": [4.79, 0.23, 5.97], "O30": [9.69, 4.94, 4.52], "O31": [9.7, 10.87, 9.05], "O32": [9.7, 5.46, 0.85], "O33": [10.07, 2.91, 2.05], "O34": [9.14, 7.84, 1.9], "O35": [2.51, 10.11, 5.38], "O36": [2.15, 5.13, 4.26], "O37": [9.0, 8.88, 10.55], "O38": [9.23, 0.97, 0.76], "O39": [6.36, 2.26, 7.9], "O40": [8.51, 8.19, 6.68], "O41": [6.8, 10.05, 9.03], "O42": [8.43, 10.26, 3.4], "O43": [9.81, 7.74, 4.38], "O44": [4.18, 0.34, 8.48], "O45": [7.2, 5.64, 5.64], "O46": [0.42, 6.78, 6.59], "O47": [3.89, 7.79, 4.62], "O48": [4.35, 9.53, 10.66], "O49": [1.83, 1.82, 8.64], "O50": [10.95, 10.18, 3.94], "O51": [1.6, 7.66, 1.62], "O52": [2.91, 10.03, 2.82], "O53": [8.48, 4.42, 7.31], "O54": [7.82, 2.66, 5.45], "O55": [4.72, 5.53, 3.45], "O56": [4.66, 5.13, 5.95], "O57": [5.74, 7.42, 6.9], "O58": [7.32, 7.23, 9.29], "O59": [0.99, 1.46, 6.32], "O60": [2.79, 7.69, 7.61], "O61": [0.53, 0.34, 10.2], "O62": [7.14, 1.96, 10.75], "O63": [0.31, 8.46, 8.47], "O64": [6.81, 9.99, 0.74], "O65": [9.6, 6.25, 8.82], "O66": [7.54, 4.67, 2.09], "O67": [2.15, 6.25, 10.26], "O68": [5.98, 4.94, 8.21], "O69": [3.77, 3.03, 2.38], "O70": [11.19, 6.23, 2.79], "O71": [7.97, 4.44, 10.28], "O72": [5.27, 4.54, 0.44], "Zr73": [6.42, 3.89, 6.37], "Zr74": [3.07, 7.94, 0.08], "Zr75": [6.74, 1.24, 4.27], "Zr76": [5.82, 5.89, 1.76], "Zr77": [6.13, 8.51, 10.31], "Zr78": [9.62, 4.12, 9.04], "Zr79": [8.42, 3.24, 0.89], "Zr80": [3.2, 1.03, 2.34], "Zr81": [0.26, 2.06, 0.53], "Zr82": [7.96, 0.06, 10.62], "Zr83": [11.11, 0.8, 8.26], "Zr84": [11.08, 8.49, 2.81], "Zr85": [0.84, 6.49, 8.65], "Zr86": [8.92, 6.85, 10.73], "Zr87": [10.99, 9.47, 10.43], "Zr88": [6.07, 3.49, 9.68], "Zr89": [9.68, 0.8, 2.75], "Zr90": [4.27, 6.28, 7.85], "Zr91": [3.67, 3.69, 4.51], "Zr92": [6.09, 0.3, 7.6], "Zr93": [0.67, 5.75, 0.69], "Zr94": [7.34, 8.83, 2.36], "Zr95": [0.93, 0.61, 4.47], "Zr96": [1.55, 3.49, 7.53], "Zr97": [9.26, 9.5, 5.44], "Zr98": [7.84, 6.55, 7.5], "Zr99": [3.29, 3.73, 0.51], "Zr100": [2.96, 0.88, 6.88], "Zr101": [2.69, -0.08, 9.9], "Zr102": [9.7, 3.31, 5.79], "Zr103": [1.42, 8.63, 6.53], "Zr104": [9.01, 5.92, 2.86], "Zr105": [5.75, 6.85, 4.9], "Zr106": [2.85, 6.77, 3.14], "Zr107": [4.32, 9.78, 4.24], "Zr108": [0.25, 5.83, 4.84], "Mg109": [2.12, 4.4, 9.79]}}, "gap_in_hse06_ev": 5.26, "gap_in_r2scan_ev": 4.09, "levels": [{"charges": "+2/+1", "above_valence_edge_in_hse06_ev": 4.55, "below_conduction_edge_in_hse06_ev": 0.71, "above_valence_edge_in_r2scan_ev": 3.67, "notes_on_hse06": ["Here a carrier lies mainly on the film's atoms beyond the defect's first neighbours at charge +1, in a trap that the film has anyway or that the defect made."]}, {"charges": "+1/0", "above_valence_edge_in_hse06_ev": 4.7, "below_conduction_edge_in_hse06_ev": 0.56, "above_valence_edge_in_r2scan_ev": 3.85, "notes_on_hse06": ["Here a carrier lies mainly on the film's atoms beyond the defect's first neighbours at charge +1 and 0, in a trap that the film has anyway or that the defect made."]}], "states_in_hse06": [{"charge": "+2", "unpaired_electrons": 0, "lowest_of_the_charges_tried_at_fermi_levels": "below 4.55 eV", "formation_energy_in_r2scan_ev": -6.24, "correction_included_in_hse06_ev": 0.57, "bonds_of_the_added_Mg": "O at 1.94, O at 2.00, O at 2.01, O at 2.07, O at 2.15, O at 2.20 Å", "unpaired_electrons_tried_in_either_method": [0], "starts": {"HSE06": 1, "r²SCAN": 10}, "largest_force_ev_per_angstrom": 0.023, "relaxed_positions_of_atoms_that_moved_over_0.15_angstrom": {"O2": [0.4, 4.46, 8.78], "O10": [4.04, 3.29, 9.91], "O14": [1.3, 3.78, 0.19], "O18": [2.56, 5.03, 7.83], "O20": [2.61, 5.3, 1.63], "O23": [0.17, 4.16, 5.77], "O24": [10.26, 2.66, 7.64], "O30": [9.56, 5.03, 4.46], "O49": [1.77, 2.07, 8.59], "O60": [2.67, 7.6, 7.7], "O67": [2.19, 6.02, 10.25], "O69": [3.95, 2.92, 2.53], "Zr96": [1.37, 3.45, 7.11], "Zr99": [3.42, 3.7, 0.81], "Zr102": [9.57, 3.38, 5.68], "Mg109": [2.27, 3.95, 9.5]}}, {"charge": "+1", "unpaired_electrons": 1, "carriers": "some trapped elsewhere in the film", "lowest_of_the_charges_tried_at_fermi_levels": "above 4.55 eV and below 4.70 eV", "formation_energy_in_r2scan_ev": -2.57, "correction_included_in_hse06_ev": 0.3, "bonds_of_the_added_Mg": "O at 1.94, O at 2.01, O at 2.02, O at 2.05, O at 2.13, O at 2.19 Å", "atoms_with_most_spin": [{"atom": "Zr82", "spin": 0.36, "from_the_added_atom_angstrom": 6.9, "bonds": "O at 2.07, O at 2.09, O at 2.10, O at 2.14, O at 2.19, O at 2.27 Å"}, {"atom": "Zr92", "spin": 0.27, "from_the_added_atom_angstrom": 5.6, "bonds": "O at 2.00, O at 2.04, O at 2.08, O at 2.16, O at 2.18 Å"}], "unpaired_electrons_tried_in_either_method": [1], "starts": {"HSE06": 2, "r²SCAN": 15}, "largest_force_ev_per_angstrom": 0.024, "relaxed_positions_of_atoms_that_moved_over_0.15_angstrom": {"O2": [0.4, 4.46, 8.77], "O3": [2.59, 1.8, 4.13], "O10": [4.02, 3.3, 9.9], "O13": [2.74, 1.54, 0.49], "O14": [1.29, 3.79, 0.19], "O18": [2.57, 5.04, 7.82], "O20": [2.59, 5.29, 1.65], "O23": [0.1, 4.23, 5.85], "O24": [10.25, 2.64, 7.62], "O30": [9.56, 5.01, 4.43], "O31": [9.85, 10.89, 9.08], "O39": [6.21, 2.33, 7.95], "O41": [6.71, 9.89, 9.05], "O49": [1.77, 2.1, 8.57], "O60": [2.68, 7.61, 7.71], "O67": [2.18, 6.01, 10.25], "O69": [4.02, 2.95, 2.49], "O71": [7.94, 4.29, 10.2], "Zr96": [1.4, 3.47, 7.07], "Zr99": [3.42, 3.71, 0.79], "Zr102": [9.57, 3.36, 5.66], "Zr108": [0.16, 5.96, 4.77], "Mg109": [2.25, 3.96, 9.49]}}, {"charge": "0", "unpaired_electrons": 0, "carriers": "some trapped elsewhere in the film", "lowest_of_the_charges_tried_at_fermi_levels": "above 4.70 eV", "formation_energy_in_r2scan_ev": 1.28, "bonds_of_the_added_Mg": "O at 1.96, O at 2.00, O at 2.01, O at 2.07, O at 2.09, O at 2.24 Å", "trapped_pairs": [{"what": "a pair of electrons", "mainly_on": [{"atom": "Zr92", "share": 0.24, "from_the_added_atom_angstrom": 5.6, "bonds": "O at 2.01, O at 2.05, O at 2.11, O at 2.17, O at 2.25 Å"}, {"atom": "Zr82", "share": 0.23, "from_the_added_atom_angstrom": 6.8, "bonds": "O at 2.08, O at 2.12, O at 2.12, O at 2.13, O at 2.26, O at 2.28 Å"}, {"atom": "Zr88", "share": 0.14, "from_the_added_atom_angstrom": 3.9, "bonds": "O at 2.06, O at 2.09, O at 2.12, O at 2.16, O at 2.24, O at 2.33 Å"}]}], "other_minima": [{"uncorrected_energy_over_this_in_hse06_ev": 0.12, "unpaired_electrons": 2}, {"uncorrected_energy_over_this_in_hse06_ev": 0.25, "unpaired_electrons": 2}], "unpaired_electrons_tried_in_either_method": [0, 2], "starts": {"HSE06": 3, "r²SCAN": 34}, "largest_force_ev_per_angstrom": 0.039, "relaxed_positions_of_atoms_that_moved_over_0.15_angstrom": {"O2": [0.41, 4.46, 8.76], "O3": [2.57, 1.82, 4.08], "O10": [4.04, 3.17, 9.91], "O11": [0.66, 1.06, 2.33], "O12": [7.83, 1.83, 2.95], "O13": [2.72, 1.52, 0.51], "O14": [1.3, 3.78, 0.19], "O16": [3.19, 2.88, 6.31], "O18": [2.59, 5.0, 7.83], "O20": [2.59, 5.29, 1.65], "O23": [0.1, 4.22, 5.84], "O24": [10.28, 2.65, 7.61], "O30": [9.55, 5.01, 4.43], "O39": [5.94, 2.36, 7.74], "O41": [6.77, 9.86, 9.08], "O48": [4.32, 9.48, 10.81], "O49": [1.79, 2.09, 8.56], "O52": [2.86, 10.1, 2.98], "O54": [7.74, 2.61, 5.59], "O60": [2.66, 7.58, 7.74], "O62": [6.98, 1.93, 11.18], "O67": [2.19, 6.0, 10.26], "O69": [4.04, 2.94, 2.47], "O71": [7.92, 4.11, 10.13], "Zr80": [3.35, 0.97, 2.41], "Zr82": [7.85, 0.16, 10.53], "Zr88": [6.09, 3.17, 9.66], "Zr92": [6.18, 0.33, 7.79], "Zr96": [1.39, 3.45, 7.07], "Zr99": [3.45, 3.71, 0.78], "Zr102": [9.56, 3.36, 5.66], "Zr108": [0.15, 5.96, 4.77], "Mg109": [2.28, 3.9, 9.48]}}]}